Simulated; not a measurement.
{"formula": "Mg3Pd4Ga", "space_group": "I4/mmm", "property": "optical response and colour of a metal", "method": {"name": "r²SCAN", "program": "dft", "known_error": "In our tests on 21 metals, its reflectance near 633 nm missed the measured one by 4 percentage points in the median, but by 19 to 28 in copper, TiN and AuAl₂, and in an earlier test by 38 in VN."}, "notes": ["The spectrum is that of independent particles, without local fields or spin–orbit coupling. The free electrons' damping isn't calculated, but taken as 0.1 eV. The transitions between bands are smeared by 0.1 eV, and their lifetimes, which would smooth peaks and dips, are left out.", "A reflectance is a flat surface's at normal incidence, and the colour is that of its mirror reflection in daylight. They and ε are means over polarisations. The film is free-standing and has that mean ε, and the sunlight is AM1.5G. The sphere is far smaller than the wavelength, and a value for a range is a mean over photon energy.", "The lowest plasmon is taken as the first energy at which ε₁ rises through zero with an ε₂ under 2, or under 5 if that zero is sharp. The strongest peak of energy loss can lie far higher. Over 8 eV ε₁ often grazes zero, so the plasmon can be many eV wide, and another zero could have counted. Its energy hasn't been tested against measurement."], "values": {"unscreened_plasma_energy_of_free_electrons_eV": 6.9, "least_unscreened_plasma_energy_over_polarisations_eV": 6.51, "polarisation_of_plasmon_and_onset": "along c", "lowest_plasmon_eV": 15.49, "interband_onset_eV": null, "reflectance_percent": {"450 nm": 43, "550 nm": 57, "633 nm": 69, "650 nm": 71}, "permittivity_at_633_nm": {"ε1": -8.3, "ε2": 6.5}, "interband_ε2": {"0.5 eV": 60, "0.75 eV": 23, "1 eV": 11, "1.25 eV": 6.9, "1.5 eV": 5.3, "2 eV": 6.0, "3 eV": 6.3, "5 eV": 5.5}, "plasmonic_quality_−ε1/ε2_at_633_nm": 1.3, "colour_CIELAB": {"L*": 81, "a*": 3, "b*": 15, "C*": 15}, "sunlight_absorbed_by_an_opaque_piece_percent": 26, "daylight_through_a_10_nm_film_percent": 49, "width_of_hyperbolic_range_eV": 0.0, "absorption_of_a_small_sphere_in_water_um2_per_um3": {"400 to 700 nm": 34, "700 to 1350 nm": 3.0}, "mean_interband_ε2_from_800_to_2500_nm": 16}, "structure": {"cell": {"a": 4.32, "c": 13.125}, "sites": [["Mg", "2a", 0, 0, 0], ["Mg", "4e", 0, 0, 0.2501], ["Pd", "8g", 0, 0.5, 0.1198], ["Ga", "2b", 0, 0, 0.5]], "relaxed_in": "r²SCAN", "starting_structure": "a calculated one from the Alexandria database"}, "ground_state": {"method": "r²SCAN", "program": "dft", "energy_above_hull_meV_per_atom": 1, "magnetic_order": "none"}, "notes_on_the_results": {"notes": ["The free electrons' plasma energy is 6.90 eV (6.5 across c and 7.6 along c). The plasmon is given for light polarised along c, where the crystal conducts best. That polarisation's ε₁ first rises through zero at 3.16 eV, but with an ε₂ of 6.0 that is too damped to count as a plasmon. The lowest zero that is sharp, or has little loss, is the plasmon at 15.49 eV.", "Up to 8 eV, the mean ε₂ of the transitions between bands has a local peak of 8.4 at 3.6 eV. For light polarised along c, the ε₂ of the transitions between bands is already over 1 at 0.3 eV, the lowest energy that is looked at, so no onset is given. A clear window, in which it stays under 1 just above the plasmon, is looked for only where the plasmon lies under 5 eV.", "At 633 nm, by axis, ε is −7.5 + 7.1i across c and −9.8 + 5.3i along c. Depending on the polarisation, it reflects 65% across c and 76% along c, a contrast of 11 points.", "The absorption of a small sphere of it in water has no strong, clear peak between 0.5 and 5 eV, but rises to 85 μm² per μm³ by 5 eV. The sphere's plasmon needs ε₁ near −3.5 and a small ε₂.", "From 7.02 eV to 7.25 eV, ε₁ is negative for one polarisation and positive for another, and that is the widest of several such stretches. But to count as hyperbolic it has to be larger in size than ε₂ in both, and no such range is 0.05 eV wide. Within that stretch it comes nearest at 7.12 eV, where ε is 0.14 + 2.8i across c and −0.11 + 2.9i along c."]}, "run_times": {"this_property": ["r²SCAN single point with independent-particle optics (8 atoms, 512 k-points, 119 bands, k·p interpolation between the k-points): 98 s on 4 vCPUs (AMD EPYC)."]}}